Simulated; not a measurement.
{"formula": "Rb2Y2SnS6", "space_group": "C2/m", "property": "Bader charges", "method": {"name": "r²SCAN+rVV10, with Bader's analysis of the density", "program": "our DFT code", "known_error": "In our tests on over 100 crystals, our DFT code's and VASP's mean charges of an element differed by 0.01 e in the median, and by about 0.3 e at most, in perchlorates, where our DFT code's match a calculation with all the electrons."}, "notes": ["A Bader charge is not an oxidation state: in a salt it's usually smaller, and in an alloy it also counts how the atoms share the space.", "Our own script averages the atoms' charges, and gives any maximum of the density on a bond between two like atoms of a non-metal or metalloid to those atoms.", "The values leave out spin–orbit coupling.", "The remaining notes are on the crystal's structure and ground state.", "The gap in r²SCAN+rVV10 is typically 20 to 30% too narrow, by our tests."], "structure": {"cell": {"a": 6.804, "b": 11.72, "c": 8.138, "beta": 106.76}, "sites": [["Rb", "4g", 0, 0.1712, 0], ["Y", "4h", 0, 0.3329, 0.5], ["Sn", "2c", 0, 0, 0.5], ["S", "4i", 0.2489, 0, 0.3138], ["S", "8j", 0.2242, 0.1582, 0.6886]], "relaxed_in": "r²SCAN+rVV10", "starting_structure": "a calculated one from the Alexandria database"}, "values": {"mean_charges_e": {"Rb": 0.82, "Y": 2.04, "Sn": 1.72, "S": -1.24}, "mean_basin_volumes_Å3": {"Rb": 28.3, "Y": 14.4, "Sn": 14.8, "S": 32.9}}, "ground_state": {"method": "r²SCAN+rVV10", "program": "our DFT code", "energy_above_hull_meV_per_atom": 25, "magnetic_order": "none"}, "notes_on_the_results": {"notes": ["The basins leave out 4% of the cell, where the density is under 0.001 electrons per bohr³."]}, "run_times": {"this_property": ["Our DFT code, r²SCAN+rVV10 single point with Bader charges (11 atoms, 135 k-points): 14 s on 16 vCPUs (Intel Xeon)."]}}